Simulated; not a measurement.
{"formula": "InBO3", "space_group": "R-3c", "property": "point defect", "of": {"defect": "interstitial In"}, "method": {"name": "HSE06 supercell at one k-point, with the atoms held where r²SCAN left them after a search in PBEsol, and corrected for its size", "program": "VASP 6.6.1, with our DFT code for the band gap and the permittivities, and pydefect 0.10.1 for the correction", "known_error": "This sort of defect wasn't checked systematically, but donors' levels deeper than 0.1 eV were 0.3 eV from measured ones on average, and anion vacancies' 0.5 eV."}, "notes": ["Charges from +3 to +1 were calculated, in a supercell of 80 atoms whose images lie 9.7 Å apart. There, at one mean-value k-point, away from Γ, VASP relaxed ten defect structures with PBEsol, and then, with r²SCAN, the best at each charge that the defect held. A relaxation stops, often at its first step in the second functional, once it is predicted to gain under 4 meV more in the first or 8 meV in the second, and that gain is counted. One that runs out of steps may have up to 50 meV left. The size correction (after Kumagai and Oba) uses a static permittivity of 9.3 to 9.5 by axis.", "Each charge's spin was chosen in PBEsol, at a k-point that splits degenerate levels, so a higher one may be the true one. Only its likeliest places were calculated, so a lower one may have been missed. Only the nearest neighbours are listed, so longer bonds may be left out.", "The remaining notes are on the crystal's structure and ground state.", "The gap in r²SCAN is typically 20 to 30% too narrow, by our tests."], "caution": "Some of these results are doubtful; see the notes after them.", "values": {"host_band_gap_eV": 4.7, "stable_charges": [3, 2, 1, 0], "further_charges_may_be_stable": true, "transition_levels": [{"charges": "+3/+2", "above_valence_band_eV": 3.11, "below_conduction_band_eV": 1.59}, {"charges": "+2/+1", "above_valence_band_eV": 3.18, "below_conduction_band_eV": 1.52}, {"charges": "+1/0", "above_valence_band_eV": null, "below_conduction_band_eV": null}]}, "structure": {"cell": {"a": 4.841, "c": 15.511}, "sites": [["In", "6b", 0, 0, 0], ["B", "6a", 0, 0, 0.25], ["O", "18e", 0.2844, 0, 0.25]], "relaxed_in": "r²SCAN", "starting_structure": "a measured one from the Crystallography Open Database"}, "ground_state": {"method": "r²SCAN", "program": "our DFT code", "energy_above_hull_meV_per_atom": 0, "magnetic_order": "none"}, "notes_on_the_results": {"notes": ["VASP then ran HSE06 on three of the defect's structures and on the perfect cell, with the atoms held. Those are the states that were stable in r²SCAN or might become so, and the hybrid hasn't tested any other charge. The valence-band top is the perfect cell's highest level, moved by r²SCAN's step from its k-point to the true top, and the gap of 4.7 eV is HSE06's by our DFT code.", "As the Fermi level rises through the gap, the defect's charge goes from +3 to +2, then +1, then 0. (+3/+2) lies 3.11 eV above the valence-band top and 1.59 eV below the conduction-band bottom. (+2/+1) lies 3.18 eV above the valence-band top and 1.52 eV below the conduction-band bottom. (+1/0) isn't settled: at a charge of 0, its electron might trap itself in so polar a crystal, and no distortion that would trap it was calculated. It isn't known whether the defect can turn negative.", "Counting from the valence-band top, the study from r²SCAN's energies, in the same gap, has (+3/+2) at 3.08 eV; (+2/+1) at 3.21 eV; (+1/0) not settled.", "At a charge of +3, it has 6 O at 1.99 to 2.20 Å, and one B atom has moved 1.5 Å away from it. At a charge of +2, with one unpaired electron and 52% of the atoms' spin on two In, it has 6 O at 2.00 to 2.31 Å, and one B atom has moved 1.6 Å away from it. At a charge of +1, it has 6 O at 2.02 to 2.43 Å, and one B atom has moved 1.6 Å away from it.", "The charge +2 is stable by only 0.04 eV, which is within this method's error, so it may not be stable at all. HSE06 often makes so wide a gap too narrow, by a few tenths of an eV or, in the widest, by over 2 eV, so levels may lie further from one edge or both than is given, and one just inside the true gap may be missed."]}, "run_times": {"this_property": ["Our DFT code, r²SCAN single point (10 atoms, 108 k-points): 4 s on 4 vCPUs (AMD EPYC 9R45).", "Our DFT code, HSE06 single point (10 atoms, 4×4×4 k-mesh): 5 s on 16 vCPUs (AMD EPYC).", "Our DFT code, r²SCAN single point with band energies (10 atoms, 196 k-points, bands at 4 k-points): 6 s on 4 vCPUs (Intel Xeon 6975P-C).", "Our DFT code, r²SCAN DFPT Γ-point phonons, permittivity and Born charges with their ground state (10 atoms, 108 k-points, further k-points of its own for the field's response): 21 s on 4 vCPUs (Intel Xeon 6975P-C).", "pydefect, finite-size charge corrections, 16 runs: 1 to 3 s each on 4 vCPUs, summing to 33 s.", "Its runs, timed or not, include those on the perfect crystal, and the semilocal search for the defect's structures."]}}